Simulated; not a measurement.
{"formula": "EuO", "space_group": "Fm-3m", "property": "the formation energy and the cohesive energy", "method": {"name": "the RPA on formation and cohesion, starting from the crystal as relaxed in r²SCAN", "program": "VASP 6.6.1", "as_run": ["VASP calculated the energy by the RPA, with exact exchange, on r²SCAN's orbitals, for the structure that r²SCAN relaxed, and moved no atom."], "by_quantity": ["formation energy: RPA; from ferromagnetic distorted bcc Eu", "cohesive energy: RPA"], "in_general": "Exact exchange plus correlation in the random-phase approximation (RPA), on r²SCAN's orbitals, for the relaxed crystal, its elements and most free atoms, without vibrations. It takes metals and magnets. In our tests it missed 41 measured formation enthalpies by 0.05 eV per atom on average, and r²SCAN by 0.07. Twelve light insulators' cohesive energies were 0.1 to 0.4 eV per atom below the measurements in Goldzak et al. (2022). VASP gives the exchange and correlation energies. In a second check, our DFT code repeats them for the crystal and most elements, but no free atom. Our own scripts combine and extrapolate runs with several cutoffs, k-meshes, boxes and frozen cores.", "caveats": ["In our tests on six magnetic compounds with O, S or F and no f element, VASP's RPA missed the measured formation enthalpies by 0.05 eV per atom on average (r²SCAN by 0.08), and bound NiO 0.12 too weakly.", "The error is judged from the changes with the k-mesh and from tests against a second program. The cohesive energy's error also has an allowance for the free atoms, which is largest, and partly a guess, for an open d shell. Both errors leave out the RPA's own error.", "The ground state's runs didn't search the filling of the open d or f shell, so a state of lower energy, perhaps with a gap, may have been missed.", "The RPA's orbitals, r²SCAN's and not PBEsol's, were chosen here partly because they matched measured energies and volumes slightly better, in tests that may have included this crystal."]}, "notes": ["VASP calculated the energy by the RPA, with exact exchange, on r²SCAN's orbitals, for the structure that r²SCAN relaxed, and moved no atom.", "In our tests on six magnetic compounds with O, S or F and no f element, VASP's RPA missed the measured formation enthalpies by 0.05 eV per atom on average (r²SCAN by 0.08), and bound NiO 0.12 too weakly. Our DFT code's RPA bound NiO and MnO 0.03 and 0.09 more weakly than VASP's did, so a formation energy's error allows 0.03 eV for each μB.", "The error is judged from the changes with the k-mesh and from tests against a second program. The cohesive energy's error also has an allowance for the free atoms, which is largest, and partly a guess, for an open d shell. Both errors leave out the RPA's own error. The calculations went as far as 216 k-points for EuO."], "caution": "Some of these results are doubtful; see the notes after them.", "values": {"formation_energy_by_the_RPA_in_eV_per_atom": "-3.1 (from ferromagnetic distorted bcc Eu)", "cohesive_energy_by_the_RPA_in_eV_per_atom": 5.25}, "structure": {"cell": {"a": 5.047}, "sites": [["Eu", "4a", 0, 0, 0], ["O", "4b", 0.5, 0.5, 0.5]], "relaxed_in": "r²SCAN", "starting_structure": "a measured one from the Crystallography Open Database"}, "notes_on_the_results": {"notes": ["Formation energy by the RPA: −3.10 ± 0.12 eV per atom, from ferromagnetic distorted bcc Eu (space group I4/mmm) and O₂ molecules, whose energies were found beforehand. Metallic Eu was relaxed as an antiferromagnet, and the RPA takes it as a ferromagnet. VASP has no atomic dataset made for the empty states of Eu, Gd or Yb, and the error has a rough allowance for that. In our tests on four of their compounds, none with trivalent Eu or Yb, two programs' RPA formation energies differed by up to 0.05 eV per atom. Solid Eu is as r²SCAN+rVV10 relaxed it.", "r²SCAN itself gives a formation energy of −3.030 eV per atom, from distorted bcc Eu (space group Cmme, antiferromagnetic in r²SCAN).", "Cohesive energy by the RPA: 5.25 ± 0.18 eV per atom, from free atoms, without zero-point motion. For comparison, it gives 1.8 ± 0.3 for ferromagnetic distorted bcc Eu and 2.46 for O₂ molecules, in eV per atom.", "r²SCAN itself gives a cohesive energy of 5.54 eV per atom. On the same structure as the RPA, exact exchange alone gives 2.1 eV per atom.", "EuO was run with spin, in the magnetic order that it was relaxed in, and r²SCAN's orbitals give it up to 6.4 μB on an atom."], "on_the_method": {"caveats": ["Metallic Eu was relaxed as an antiferromagnet, and the RPA takes it as a ferromagnet. VASP has no atomic dataset made for the empty states of Eu, Gd or Yb, and the error has a rough allowance for that. In our tests on four of their compounds, none with trivalent Eu or Yb, two programs' RPA formation energies differed by up to 0.05 eV per atom."], "uncertainty_of_the_calculation": {"formation energy": "0.12 eV per atom", "cohesive energy": "0.18 eV per atom"}}}, "run_times": {"this_calculation": ["Choice of k-meshes: 1 s on 4 vCPUs (Intel Xeon).", "VASP, r²SCAN ground state, 2 runs (2 atoms, spin-polarised): 18 s (32 k-points) and 88 s (18×18×18 k-mesh) on 16 vCPUs.", "VASP, RPA@r²SCAN total energy with its ground state (2 atoms, 32 k-points, 540 eV cutoff, all bands, 360 eV response cutoff, spin-polarised): 5.1 min on 16 vCPUs (AMD EPYC).", "VASP, RPA@r²SCAN total energy at reduced cutoffs with its ground state, 3 runs (2 atoms, 400 eV cutoff, bands to 219 eV, 150 eV response cutoff, spin-polarised): from 47 s (32 k-points) to 4.7 min (6×6×6 k-mesh) on 16 vCPUs (AMD EPYC), summing to 7.2 min.", "Together these used 3.7 vCPU-hours."]}}